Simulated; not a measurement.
{"formula": "Tl2AgAuTe2", "space_group": "P-6m2", "property": "band gap", "method": {"name": "HSE06, without phonons or spin–orbit coupling, but for the values that name the coupling", "program": "dft", "known_error": "In our tests HSE06 closed several narrow gaps, of up to 0.3 eV, and an optical one of 0.75 eV. A zero can also be false where the real crystal has a lower symmetry."}, "notes": ["The calculation keeps the crystal's symmetry, so it could miss a gap that needs orbitals or charges to order, or atoms to pair.", "The change that spin–orbit coupling makes to the gap is from HSE06 made self-consistent with it.", "A gap that the coupling opens usually lies between inverted bands.", "The remaining notes are on the crystal's structure and ground state.", "r²SCAN+rVV10 puts Cu's and Ag's filled d levels too high, so such a compound's gap is typically 0.6 to 1.1 eV too narrow, and can close."], "structure": {"cell": {"a": 4.729, "c": 9.039}, "sites": [["Tl", "2g", 0, 0, 0.2495], ["Ag", "1c", "1/3", "2/3", 0], ["Au", "1f", "2/3", "1/3", 0.5], ["Te", "1d", "1/3", "2/3", 0.5], ["Te", "1e", "2/3", "1/3", 0]], "relaxed_in": "r²SCAN+rVV10", "starting_structure": "a calculated one from the Open Quantum Materials Database"}, "values": {"band_gap_eV": 0.0, "band_gap_with_spin_orbit_eV": 0.13}, "ground_state": {"method": "r²SCAN+rVV10", "program": "dft", "energy_above_hull_meV_per_atom": 22, "band_gap_eV": 0.0, "band_gap_with_spin_orbit_eV": 0.0, "magnetic_order": "none"}, "notes_on_the_results": {"notes": ["The bands touch, cross or nearly do, so any gap is under 0.05 eV.", "The band edges aren't followed once the gap has closed, so how far the bands overlap or have crossed is unknown."]}, "run_times": {"this_property": ["HSE06 single point with band energies, 4 runs (6 atoms, 108 k-points): from 24 s (bands at 2 k-points) to 37 s (bands at 14 k-points) on 16 vCPUs (AMD EPYC), summing to 2.1 min.", "HSE06 single point (6 atoms, 108 k-points): 19 s on 16 vCPUs (AMD EPYC).", "HSE06+SOC single point with band energies, 4 runs (6 atoms, 108 k-points): from 5.1 min (bands at 3 k-points) to 8.6 min (bands at 14 k-points) on 16 vCPUs, summing to 29 min.", "Together these used 8.3 vCPU-hours."]}}